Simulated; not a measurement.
{"formula": "TiTa3Co2", "space_group": "Fmm2", "property": "plasma frequency and Fermi velocity", "method": {"name": "r²SCAN", "program": "The DFT code and BoltzTraP2 26.3.1", "known_error": "In our tests on 28 metals, its plasma frequencies missed the measured ones by 13% in the median and were mostly too high, most of all in the magnets Fe and FeSn, at 1.7 and 2.6 times the measured."}, "notes": ["BoltzTraP2 interpolated the bands from 911 irreducible k-points. The sums over the Fermi surface are at 300 K, without spin–orbit coupling. The plasma frequency is Drude's, unscreened. All electrons are taken to have one mean free path λ, which isn't calculated. Correlations that make electrons heavier are left out.", "The remaining notes are on the crystal's structure and ground state.", "r²SCAN puts the magnetic metals Cr, Fe and Co too low in energy beside many of their compounds, so one that has been made can seem unstable, most of all where that element is among its competing phases."], "values": {"plasma_frequency_eV": 2.71, "rms_fermi_velocity_1e5_m_per_s": 2.31, "resistivity_times_mean_free_path_1e-16_ohm_m2": 16.9, "lowest_plasma_frequency_eV": 2.62, "highest_plasma_frequency_eV": 2.78, "resistivity_times_mean_free_path_along_best_axis_1e-16_ohm_m2": 16.0, "resistivity_times_mean_free_path_along_worst_axis_1e-16_ohm_m2": 18.8}, "structure": {"cell": {"a": 4.991, "b": 8.497, "c": 8.535}, "sites": [["Ti", "4a", 0, 0, 0], ["Ta", "4a", 0, 0, 0.3251], ["Ta", "8c", 0, 0.1618, 0.6637], ["Co", "8b", 0.25, 0.25, 0.4149]], "relaxed_in": "r²SCAN", "starting_structure": "a calculated one, made by putting other elements into a structure from the Materials Project or the Crystallography Open Database and relaxing it with the learned potential PET-OMat"}, "ground_state": {"method": "r²SCAN", "program": "dft", "energy_above_hull_meV_per_atom": 59, "magnetic_order": "none"}, "notes_on_the_results": {"notes": ["The plasma frequency is 2.78 eV along a, 2.73 along b and 2.62 along c, with a root mean square of 2.71. On their own k-mesh, these sums have 0.80 states per eV and atom at the Fermi level.", "The resistivity times λ is 16.0 × 10⁻¹⁶ Ω m² along a, 16.2 along b and 18.8 along c, with a harmonic mean of 16.9."]}, "run_times": {"this_property": ["r²SCAN single point with band energies, 4 runs (6 atoms, 8×8×8 k-mesh): from 31 s (bands at 136 k-points) to 51 s (bands at 320 k-points) on 4 vCPUs (AMD EPYC), summing to 2.9 min.", "r²SCAN single point with band energies (6 atoms, 8×8×8 k-mesh, bands at 911 k-points): 13 s on 16 vCPUs (AMD EPYC).", "BoltzTraP2, band interpolation and Boltzmann transport, 3 runs (6 atoms, 6 bands): from 3 s (136 irreducible k-points) to 6 s (911 irreducible k-points) on 4 vCPUs (AMD EPYC), summing to 13 s.", "Together these used 16 vCPU-minutes."]}}